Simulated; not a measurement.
{"formula": "Se", "space_group": "C222_1", "property": "relaxed structure and formation energy", "method": {"name": "r²SCAN+rVV10", "program": "dft", "known_error": "On crystals of molecules or chains in our tests, it missed measured formation enthalpies by 0.07 eV per atom and volumes by 3% on average. Its competing phases and elements may have used one too. Put on one zero, their energies agreed within 0.13 meV per atom in nine of ten, but about one magnetic run in fifty ended in another state."}, "notes": ["The hull is built from a list of measured and predicted phases of these elements, in the same method. Most of those were relaxed by a learned potential and then loosely by DFT, which in a few left the potential's cell as it was.", "The crystal's relaxation began in space group C2 with 4 atoms in the primitive cell, and ended within 0.03 Å of the higher symmetry of space group C222_1.", "The formation energy is relative to trigonal Se.", "The gap in r²SCAN+rVV10 is typically 20 to 30% too narrow, by our tests."], "structure": {"cell": {"a": 5.477, "b": 8.5, "c": 5.02}, "sites": [["Se", "8c", 0.1932, 0.1049, 0.1689]], "relaxed_in": "r²SCAN+rVV10", "before_relaxation": {"source": "a calculated one from the Alexandria database", "space_group": "C2", "cell": {"a": 5.666, "b": 9.323, "c": 5.221, "beta": 94.03}, "sites": [["Se", "4c", 0.185, 0, 0.1038], ["Se", "4c", 0.1849, 0.1953, 0.423]]}}, "values": {"formation_energy_eV_per_atom": 0.039, "energy_above_hull_meV_per_atom": 39, "cohesive_energy_eV_per_atom": 2.66, "band_gap_eV": 1.48, "gap_is_direct": false, "least_direct_gap_eV": 1.67, "density_g_per_cm3": 4.49, "volume_Å3_per_atom": 29.22, "magnetic_order": "none", "dimensions_of_bonding": 1, "is_polar": false, "nearest_neighbours_Å": {"Se–Se": 2.27}, "neighbours": {"Se": "2 Se at 2.27 and 2.46 Å (104° apart)"}}, "measured": ["Measured on Se (P3121): band gap 1.74 eV.", "Measured on Se (P3121): band gap 1.8 eV (298 K).", "Measured on Se (P3121): cohesive energy 237 kJ/mol, or 2.46 eV per atom (0 K).", "Measured on Se (P3121): cohesive energy 52 kcal/mol (enthalpy of atomisation at 298 K).", "Measured on Se (P3121): cohesive energy 227.1 kJ/mol (standard enthalpy of atomisation).", "Measured on Se (phase not stated): density 4.82 g/cm³ (one of two values).", "Measured on Se (metallic, P3121): density 4.79 g/cm³ (298 K).", "Measured on Se (γ): density 4.82 g/cm³.", "Measured on Se (amorphous): formation enthalpy 1.2 kcal/mol, or 0.052 eV/atom (298 K, glassy).", "Measured on Se (P21/c): formation enthalpy 2.151 kJ/mol, or 0.02229 eV/atom (0 K, evaluated calorimetry).", "Measured on Se (amorphous): formation enthalpy 5 kJ/mol (relative to trigonal Se).", "Measured on Se (P3221): smallest direct gap 1.95 eV (at an unstated temperature).", "Measured on Se (P21/c): volume 28.47 Å³/atom (173 K, diffraction).", "Measured on Se (P21/c): volume 30.28 Å³/atom (diffraction).", "Measured on Se (P21/c): volume 29.25 Å³/atom (150 K, diffraction)."], "notes_on_the_results": {"notes": ["DFT reaches this structure both by itself and after a learned potential has taken the relaxation's first steps. No distortion of lower symmetry was looked for, except any that an order of spins or orbitals brings, so the crystal may be unstable against one.", "The strongest bonds, judged by their lengths, form chains, and the shortest contact between those is Se–Se at 3.46 Å.", "Another structure of this formula, a measured one (COD 9008579) in space group P3_221, lies 39 meV per atom below the crystal. That structure has a formation energy of 0.000 eV per atom and 26.8 Å³ per atom, and is listed with 3 atoms in its primitive cell. On its own mesh of k-points, that structure's gap is 1.1 eV in r²SCAN+rVV10.", "No moments survive from a start with parallel spins.", "The band gap is indirect, from a point near k = (0, 1, 0.45) to a point near k = (0.44, 0.43, 0). The least direct gap lies at a point near k = (0.44, 0.04, 0.12). Here k is in the reciprocal axes of the conventional cell."]}, "run_times": {"relaxation_and_ground_state": ["The learned potential PET-MAD, first guess at the structure, which DFT may not use (4 atoms): 13 s on 4 vCPUs (AMD EPYC).", "r²SCAN+rVV10 single point, 2 runs (4 atoms, 72 k-points, spin-polarised): 11 to 13 s each on 4 vCPUs (AMD EPYC).", "r²SCAN+rVV10 relaxation, 5 runs (4 atoms): from 8 s (72 k-points, 2 steps) to 27 s (360 k-points, 7 steps) on 4 vCPUs (AMD EPYC), summing to 82 s.", "r²SCAN+rVV10 single point with band energies, 6 runs (4 atoms, 72 k-points): from 6 s (bands at 17 k-points) to 9 s (bands at 25 k-points) on 4 vCPUs (AMD EPYC), summing to 46 s.", "Together these used 11 vCPU-minutes."]}}